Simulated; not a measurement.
{"title": "Selective deposition: binding and first reactions of Mo(CO)₆ [hexacarbonylmolybdenum] on W(110), with half a layer of O in threefold hollows (2×1)", "notation": "A star marks what is bound to the surface. CO is carbonyl.", "series": [{"series": "Selective deposition: Mo(CO)₆ [hexacarbonylmolybdenum] on each surface", "what_changes": "the surface"}, {"series": "Selective deposition: each precursor on W(110), with half a layer of O in threefold hollows (2×1)", "what_changes": "the precursor"}], "method": {"slab": "The slab was cut from the bulk crystal, with 4 atomic layers. The lowest 2 are held at the bulk's places. For this record DFT relaxed all but the 32 held atoms of the slab's 72 (W₆₄O₈), in a periodic cell of 10.95 by 10.95 Å at 109° (1.13 nm²) that is 30 Å high.", "dft": "Plane-wave PAW DFT, with a cutoff of 540 eV (around which the plane waves fade out), a 3×3 mesh of k-points centred on Γ, Gaussian smearing of 0.2 eV and a dipole correction. Each gas is one molecule in a box, at the same cutoff. Structures were converged on r²SCAN+rVV10's own forces, to 0.03 eV/Å unless a doubt says otherwise, by our optimiser, in which a learned potential only chooses the next point. Each energy is then a single point with a search for lower electronic states, magnetic ones included. The values in optB88-vdW, rev-vdW-DF2 and RPBE are such single points on r²SCAN+rVV10's structures, and not those methods' own minima or saddles. RPBE has no dispersion term, so can put a state that dispersion binds, as it does a large adsorbed molecule, far too high.", "search_for_poses": "Poses of the whole molecule were proposed by the learned potential PET-MAD-S 1.6.0 and another learned potential, from 240 starts and by brief heating. DFT relaxed 7 of the lowest. The bound state is the lowest that stayed whole, of those and of the reactions' own starts, and a lower one may exist.", "search_for_reactions": "The sorts of reaction were chosen by rule, from the molecule's groups and the face's sites. Each was searched with the potential PET-MAD (PET-MAD-S 1.6, learned from r²SCAN without spin), with D3(BJ) added, from many docked starts at a few sites of each kind and from the lowest poses, by climbing from half-made bonds and by driving them. DFT followed the likeliest paths of the likeliest sorts, going by their tops and by how firmly their products are held. A product is its own path's, and a lower one may lie at another site. A saddle has a negative curvature in DFT, and was followed down on both sides. No barrier was searched for between the gas, the bound state and a path's own start. A lower path, or another reaction altogether, may exist.", "warnings": "The optimiser's points go through the program's interface for dynamics, which can warn of a trajectory's energy whenever the search jumps to an unrelated structure. A real change of electronic state at a given structure shows against its single point, and is then listed as a doubt.", "states": "All of these are r²SCAN+rVV10's, unless a key names another method. An atom's number is its place in the cell, and a bonded neighbour is any atom within about 1.3 times the sum of the covalent radii, which at a saddle can be a mere contact. Energies count from the surface before the step, with any arriving gas far away. An imaginary wavenumber is from DFT's curvature along a direction that the optimiser's model gave, so its size is a lower limit. Where a molecule has no bound empty level, its LUMO is a state of its box. A d band's centre is taken from 10 eV below the Fermi level to 5 eV above. The dipole is the whole cell's, and is positive where its positive end is on top. Lists of vibrations hold the other atoms still, and so can give a smaller imaginary one. Positions are those of the molecule and the atoms that hold it, with the vacuum along +z."}, "known_errors": ["This method's transition states missed our check against measurements: r²SCAN+rVV10 put 18 of 19, mostly of small molecules on silicon and metals, lower against the gas than experiments do, and was off by 0.38 eV on average (76% of their mean size, or 3.7 decades in a rate at 250 °C), and rev-vdW-DF2 by 0.30 eV (59%). A second check judged r²SCAN+rVV10's mean errors by pass marks that we fixed beforehand. Its measurements are mostly of small molecules, and its desorptions mostly of weakly bound ones, near 200 K. The 55 free-energy barriers to desorption from metals were 22% off, mostly too high, which passes, but is no better than guessing one value for all (rev-vdW-DF2 was 30% off, mostly too low, and misses). Without Au and Ag r²SCAN+rVV10's error is 32%, which would miss. The 31 on bare oxides and graphite were 18% off, which passes (rev-vdW-DF2 was 29% off, and misses). The 20 prefactors of desorption were 1.5 decades off, mostly too high, which only just passes, but is no better than guessing one value for all. The 16 free-energy barriers to a first reaction on metals were 26% off, mostly too low, which misses (rev-vdW-DF2 was 26% off, mostly too low, and misses). The 14 free-energy barriers to a layer's decomposition on metals were 51% off, mostly too high, which misses, and is no better than guessing one value for all (rev-vdW-DF2 was 50% off, and misses). The worst was four times too high, in a perfect layer that left its fragments no free site, and 3 more layers gave no value. The 10 chances that a precursor reacts at a collision were 4.2 decades off, too high in 8, which misses, and is no better than guessing one value for all (rev-vdW-DF2 was 4.0 decades off, too high in 8, and misses). About half of those references are our estimates from the dose that saturates a face, whereas the calculation is for its best site. The 12 chances that H₂ or CH₄ reacts at a collision with a metal were 1.6 decades off, too high in 12, which passes (rev-vdW-DF2 was 1.0 decades off, too high in 10, and passes). The 43 full layers' densities were 27% off, which misses. On metals the outcome was right for 42 of 43 molecules that react on heating, and 18 of 27 that leave whole, which misses. Another 5 of its slowest cases hadn't ended. No rate was checked for a precursor of Mo, Ru or Hf, on a native oxide, or for any precursor on a layer.", "In r²SCAN+rVV10, 39 bound states moved by 0.02 eV on average (1% of the binding), and by 0.2 eV at most. The tops of 34 fastest reactions moved by 0.11 eV (11% of the barrier): four were lower by 0.1 to 0.5 eV, and three were higher, the worst by 0.8 and 1.2 eV. Once a slower reaction's top fell by 0.5 eV, which made it the fastest. Both searches share their potentials and their rules for sites, so they can miss the same path.", "Outside the rates, energies are electronic ones, extrapolated to no smearing, with no zero-point, thermal or entropy terms and no spin–orbit coupling. They hold for this slab and coverage, and the slab's size wasn't varied for this case.", "The face is one ideal slab, without steps, defects or impurities other than any that its description names, and it carries one such molecule in each cell.", "These are calculated steps on ideal slabs, and no forecast of whether or where a film grows, even where the methods agree. A rule that we built on such steps called 22 of 50 published cases of selective deposition rightly (44%), where always saying “no selectivity” gets 25."], "doubts": ["Some of these results are doubtful; see the notes after them."], "binding": {"value": {"quantity": "adsorption energy, which is negative where it binds. With its sign turned it's the barrier to desorption, if none lies in the way of adsorption", "eV": {"r²SCAN+rVV10": -1.11, "optB88-vdW": -0.75, "rev-vdW-DF2": -0.73, "RPBE": 1.25}, "agreement": "The slab's 3 methods with dispersion agree on the sign, and span 0.38 eV, or 34% of r²SCAN+rVV10's value. RPBE, without dispersion, has the opposite sign to r²SCAN+rVV10."}, "relaxed_poses_above_the_lowest_in_r²SCAN+rVV10_eV": "0.00 (it reacted), 0.14 (it reacted), 0.37, 0.37, 0.55, 0.81, 0.82. These are the relaxations' own energies, before any search for a lower magnetic state.", "held_by": "3 bonds between its C and the face's W, 2 bonds between its O and the face's W and 1 bond between its Mo and the face's W", "shortest_distances_Å": {"its C to the face's W": 2.13, "its O to the face's W": 2.08, "its Mo to the face's W": 3.33}, "its_most_stretched_bond": "C–O, by 23%", "states": {"the surface alone": {"bonded_neighbours_Å": {"W53": "O65 2.05, O68 2.07, 10 W at 2.63 to 3.19", "W57": "O69 2.04, 10 W at 2.63 to 3.20"}, "bader_charges_e": {"W53": 0.65, "W57": 0.38}, "work_function_eV": 5.13, "d_band_centres_from_the_fermi_level_eV": {"W53": -0.48, "W57": -0.55}, "dipole_e_Å": 0.0}, "the free molecule": {"bonded_neighbours_Å": {"Mo73": "C82 2.05, C74 2.05, C80 2.05, C78 2.05, C76 2.05, C84 2.05", "C84": "O85 1.14, Mo73 2.05"}, "bader_charges_e": {"Mo73": 1.45, "C84": 0.93}, "homo_lumo_gap_eV": {"r²SCAN+rVV10": 3.91}}, "the bound molecule": {"bonded_neighbours_Å": {"W53": "O68 2.08, O65 2.08, C84 2.19, 10 W at 2.67 to 3.29", "W57": "O69 2.12, C84 2.13, 10 W at 2.67 to 3.29, Mo73 3.33", "Mo73": "C74 1.99, C76 2.05, C78 2.06, C80 2.06, C82 2.07, C84 2.31, W57 3.33", "C84": "O85 1.40, W57 2.13, W53 2.19, W58 2.35, Mo73 2.31"}, "bader_charges_e": {"W53": 0.82, "W57": 0.7, "Mo73": 1.43, "C84": -0.37, "sum over the atoms from the gas": -1.21}, "work_function_eV": 5.49, "dipole_e_Å": -0.25}}, "vibrations": {"method": "r²SCAN+rVV10, harmonic, with imaginary wavenumbers written as negative", "moving_atoms": "C6MoO6", "zero_point_energy_less_the_reactants_eV": -0.01, "wavenumbers_per_cm": [2122, 2066, 2039, 2029, 1985, 907, 612, 589, 583, 539, 534, 521, 503, 477, 455, 445, 429, 409, 401, 388, 379, 372, 368, 342, 331, 330, 125, 117, 106, 98, 90, 86, 84, 80, 60, 54, 39, 34, 26]}, "positions_Å": "W53 6.34 5.08 12.71; W54 5.53 7.72 12.77; W57 9.00 5.25 12.81; W58 8.15 7.83 12.68; Mo73 8.31 4.92 16.05; C74 8.33 4.50 18.00; O75 8.31 4.29 19.12; C76 10.35 4.95 16.19; O77 11.47 4.97 16.43; C78 8.44 6.88 16.67; O79 8.58 7.93 17.10; C80 8.46 2.88 15.86; O81 8.65 1.75 16.01; C82 6.26 4.82 16.30; O83 5.16 4.72 16.58; C84 7.61 6.10 14.18; O85 7.03 7.36 14.38"}, "reactions": [{"sort": "scission of its Mo–CO bond", "equation": "Mo(CO)₆ → Mo(CO)₅* + CO*", "reacting_bonds": {"where_the_path's_search_began": "over one W atom", "bonds_to_break": ["Mo73–C84"], "pairs_that_the_search_drew_together": ["Mo73–W57", "C84–W57"]}, "outcome": "One saddle was found on the path. DFT relaxed another start to a lower form of the product than the path's end, and that gives the reaction energy. No way to it was joined.", "values": [{"quantity": "barrier, from the bound molecule to the highest saddle", "eV": {"r²SCAN+rVV10": 0.24, "optB88-vdW": 0.3, "rev-vdW-DF2": 0.27, "RPBE": 0.35}, "agreement": "The slab's 3 methods with dispersion span 0.06 eV, or 25% of r²SCAN+rVV10's value."}, {"quantity": "energy of the highest saddle, from the reactants apart", "eV": {"r²SCAN+rVV10": -0.87, "optB88-vdW": -0.45, "rev-vdW-DF2": -0.45, "RPBE": 1.59}, "agreement": "The slab's 3 methods with dispersion agree on the sign, and span 0.42 eV, or 48% of r²SCAN+rVV10's value. RPBE, without dispersion, has the opposite sign to r²SCAN+rVV10."}, {"quantity": "reaction energy with all the products on the surface, from the reactants apart", "eV": {"r²SCAN+rVV10": -2.14, "optB88-vdW": -1.49, "rev-vdW-DF2": -1.64, "RPBE": 0.88}, "agreement": "The slab's 3 methods with dispersion agree on the sign, and span 0.65 eV, or 30% of r²SCAN+rVV10's value. RPBE, without dispersion, has the opposite sign to r²SCAN+rVV10."}], "notes": ["In the potential, 4 of the 15 paths that were found reached the product with no saddle."], "states": [{"state": "the path's start", "is": "a minimum", "energy_eV": -1.11, "lengths_Å": {"Mo73–C84": 2.32, "Mo73–W57": 3.33, "C84–W57": 2.13}, "bonded_neighbours_Å": {"W57": "O69 2.12, C84 2.13, 10 W at 2.67 to 3.29, Mo73 3.33", "Mo73": "C74 1.99, C76 2.05, C78 2.06, C80 2.06, C82 2.07, C84 2.32, W57 3.33", "C84": "O85 1.40, W57 2.13, W53 2.19, W58 2.35, Mo73 2.32"}, "bader_charges_e": {"W57": 0.7, "Mo73": 1.43, "C84": -0.37, "sum over the atoms from the gas": -1.21}, "work_function_eV": 5.5, "dipole_e_Å": -0.25, "other_bonds_since_the_reactants": "W53–C84, W54–O85, W58–C84 and W58–O85 formed"}, {"state": "the saddle", "is": "a saddle", "energy_eV": -0.87, "lengths_Å": {"Mo73–C84": 2.79, "Mo73–W57": 3.31, "C84–W57": 2.06}, "imaginary_wavenumber_per_cm": 28, "bonded_neighbours_Å": {"W57": "C84 2.06, O69 2.11, 10 W at 2.69 to 3.25, Mo73 3.31", "Mo73": "C74 1.96, C80 2.05, C82 2.06, C78 2.06, C76 2.06, W57 3.31", "C84": "O85 1.35, W57 2.06, W53 2.16, W58 2.34"}, "bader_charges_e": {"W57": 0.71, "Mo73": 1.37, "C84": -0.21, "sum over the atoms from the gas": -1.18}, "work_function_eV": 5.46, "dipole_e_Å": -0.23, "other_bonds_since_the_reactants": "W53–C84, W54–O85, W58–C84 and W58–O85 formed"}, {"state": "the path's end", "is": "a minimum", "energy_eV": -1.05, "lengths_Å": {"Mo73–C84": 3.52, "Mo73–W57": 3.38, "C84–W57": 2.04}, "bonded_neighbours_Å": {"W57": "C84 2.04, O69 2.09, 10 W at 2.69 to 3.31, Mo73 3.38", "Mo73": "C74 1.98, C80 2.02, C82 2.04, C76 2.07, C78 2.08, W60 3.11, W56 3.27, W57 3.38", "C84": "O85 1.33, W57 2.04, W53 2.13, W58 2.23"}, "bader_charges_e": {"W57": 0.79, "Mo73": 1.28, "C84": -0.12, "sum over the atoms from the gas": -1.21}, "work_function_eV": 5.43, "dipole_e_Å": -0.21, "other_bonds_since_the_reactants": "W53–C84, W54–O85, W56–Mo73, W58–C84, W58–O85 and W60–Mo73 formed"}, {"state": "the products together on the surface", "bonded_neighbours_Å": {"W57": "O77 2.13, O69 2.15, C76 2.32, 10 W at 2.65 to 3.26", "Mo73": "C74 2.01, C80 2.03, C82 2.05, C78 2.09, C76 2.20, O67 2.15, W56 2.88, W55 2.97, W60 3.19", "C84": "O85 1.15, W58 2.03"}, "bader_charges_e": {"W57": 0.76, "Mo73": 1.44, "C84": 0.81}, "work_function_eV": 5.11, "dipole_e_Å": -0.01}], "vibrations_at_its_top": {"method": "r²SCAN+rVV10, harmonic, with imaginary wavenumbers written as negative", "moving_atoms": "C6MoO6", "zero_point_energy_less_the_reactants_eV": -0.01, "wavenumbers_per_cm": [2119, 2066, 2034, 2028, 1938, 1043, 618, 597, 582, 532, 524, 519, 501, 481, 477, 471, 408, 403, 402, 395, 385, 382, 371, 344, 314, 203, 134, 132, 118, 98, 90, 86, 80, 74, 60, 53, 43, 26, -29]}, "positions_Å": {"the saddle": "W53 6.34 5.09 12.69; W54 5.52 7.72 12.78; W57 9.02 5.24 12.79; W58 8.13 7.84 12.70; Mo73 8.54 4.03 15.83; C74 8.88 3.42 17.66; O75 9.09 3.05 18.73; C76 10.43 4.81 16.06; O77 11.45 5.18 16.42; C78 7.78 5.69 16.77; O79 7.35 6.54 17.39; C80 9.24 2.13 15.54; O81 9.58 1.04 15.72; C82 6.69 3.18 16.14; O83 5.74 2.68 16.54; C84 7.65 6.03 14.11; O85 7.18 7.24 14.49", "the products together on the surface": "W55 8.23 -0.02 12.78; W56 7.27 2.56 12.73; W57 8.99 5.21 12.79; W58 8.09 7.73 12.76; W59 10.89 0.02 12.73; W60 9.94 2.61 12.80; Mo73 8.20 1.58 15.28; C74 9.69 2.18 16.49; O75 10.56 2.51 17.15; C76 8.74 3.48 14.32; O77 8.61 4.65 14.81; C78 6.98 2.86 16.39; O79 6.40 3.55 17.08; C80 9.68 0.33 14.67; O81 10.63 -0.37 14.95; C82 7.68 0.10 16.61; O83 7.41 -0.71 17.36; C84 7.48 7.24 14.64; O85 7.18 7.00 15.72"}}], "rates": {"about": "Rates are by transition-state theory, from each named method's energies on r²SCAN+rVV10's structures, with a value for each temperature. The spread is the range of the methods' logarithms. rev-vdW-DF2 and optB88-vdW are close kin, so their agreement shows little. Gases are ideal, with their translation, rigid rotation, symmetry number and spin. Calculated vibrations are r²SCAN+rVV10's harmonic ones, of the whole molecule and of the surface's light atoms that it engages. A small imaginary one counts as real, and any under 50 cm⁻¹ is raised to that. Every site is taken to cover 0.2 nm², to match the calculated one, to ignore its neighbours and to trap each molecule that strikes it while it's empty. Desorption follows from that by detailed balance. “At once” marks a constant over kT/h, about 10¹³ s⁻¹, where this theory fails and no spread is given. A reaction's rate is how fast an unreacted site is converted for good, if that were its only reaction. A product can fall back until its by-product leaves, or until a further step uses it up, which is assumed to take a second. Only the time that a site spends unreacted is counted, so a rate can exceed that step's. The rate includes the wait for a molecule, so it can't exceed the collisions, and methods that all reach that limit may still differ on the barrier. Tunnelling, other conformers and a weakly bound molecule's free gliding are left out, so the spread isn't the whole error. These are single steps on an ideal face, and not rates of growth.", "celsius": [150, 250, 350, 450], "gas_pressure_Pa": 10, "log10_collisions_with_a_site_per_second": [4.2, 4.2, 4.1, 4.1], "the_whole_molecule": {"vibrations": "calculated", "entropy_of_adsorption_J_per_mol_K_at_250_C_and_1_bar": -209, "desorption": {"log10_prefactor_per_second_at_250_C": 18.9, "arrhenius_activation_energy_eV_at_250_C": {"r²SCAN+rVV10": 1.06, "rev-vdW-DF2": 0.68, "optB88-vdW": 0.7}, "log10_rate_constant_per_second": {"r²SCAN+rVV10": [6.2, 8.7, 10.3, 11.4], "rev-vdW-DF2": [10.8, 12.3, "at once", "at once"], "optB88-vdW": [10.5, 12.1, "at once", "at once"], "spread": [4.6, 3.6, null, null]}}, "log10_share_of_sites_taken_if_it_did_not_react": {"r²SCAN+rVV10": [-2.0, -4.5, -6.2, -7.4], "rev-vdW-DF2": [-6.6, -8.2, -9.2, -10.0], "optB88-vdW": [-6.3, -8.0, -9.1, -9.9], "spread": [4.6, 3.7, 3.0, 2.6]}}, "reactions": [{"equation": "Mo(CO)₆ → Mo(CO)₅* + CO*", "note": "By r²SCAN+rVV10 at 350 °C its product mostly falls back, so its rate rests on the assumed further step, and would be higher if that is quicker, as when its parts move apart on the metal or one of them desorbs.", "vibrations": "calculated", "over_its_transition_state_from_the_bound_molecule": {"log10_prefactor_per_second_at_250_C": 12.3, "arrhenius_activation_energy_eV_at_250_C": {"r²SCAN+rVV10": 0.24, "rev-vdW-DF2": 0.28, "optB88-vdW": 0.3}, "log10_rate_constant_per_second": {"r²SCAN+rVV10": [9.4, 9.9, 10.3, 10.6], "rev-vdW-DF2": [9.0, 9.6, 10.0, 10.3], "optB88-vdW": [8.7, 9.4, 9.8, 10.2], "spread": [0.7, 0.5, 0.5, 0.4]}}, "log10_reverse_rate_constant_per_second": {"r²SCAN+rVV10": [-2.5, 0.4, 2.4, 3.9], "rev-vdW-DF2": [-1.5, 1.3, 3.1, 4.5], "optB88-vdW": [0.3, 2.7, 4.3, 5.5], "spread": [2.8, 2.3, 1.9, 1.6]}}]}, "notes_on_the_results": {"doubts": ["The bound molecule has a bond far longer than in the gas (C–O, by 23%), so it's only loosely called whole."]}, "run_times": ["placing of the adsorbate's starts, by geometry alone: 3 s on 4 vCPUs (AMD EPYC).", "relaxations with a learned potential, and not DFT, 2 runs (85 atoms): 2 to 49 s each on one shared H100.", "anneals by molecular dynamics, and relaxations with a learned potential, and not DFT, 3 runs (85 atoms): 25 to 93 s each on one shared H100.", "search for poses with the learned potential PET-MAD-S 1.6.0 and D3 (85 atoms): 1,257 s on 16 vCPUs (AMD EPYC).", "r²SCAN+rVV10 relaxation, with the learned potential PET-MAD choosing the steps, 14 runs (72 to 85 atoms): 194 to 2,754 s each on 16 vCPUs (AMD EPYC, Intel Xeon).", "r²SCAN+rVV10 single point, with a search for lower electronic states, 23 runs (72 to 85 atoms): 648 to 3,208 s each on 16 vCPUs (AMD EPYC, Intel Xeon).", "r²SCAN+rVV10 relaxation of a molecule in the DFT code, with the learned potential PET-MAD choosing the steps (13 atoms): 85 s on 8 vCPUs (AMD EPYC).", "r²SCAN+rVV10 single point of a molecule in the DFT code, with a search for lower electronic states (13 atoms): 46 s on 8 vCPUs (AMD EPYC).", "search for the step's paths with the learned potential PET-MAD and D3(BJ) (85 atoms): 3,859 s on 16 vCPUs (AMD EPYC).", "r²SCAN+rVV10 search for saddles and their ends in the DFT code, with the learned potential PET-MAD choosing the steps, 2 runs (85 atoms): 1,818 to 13,464 s each on 32 vCPUs (AMD EPYC).", "rev-vdW-DF2 single point of a molecule in the DFT code, with a search for lower electronic states (13 atoms): 25 s on 8 vCPUs (AMD EPYC).", "optB88-vdW single point of a molecule in the DFT code, with a search for lower electronic states (13 atoms): 25 s on 8 vCPUs (AMD EPYC).", "RPBE single point of a molecule in the DFT code, with a search for lower electronic states (13 atoms): 19 s on 8 vCPUs (AMD EPYC).", "rev-vdW-DF2 single point, with a search for lower electronic states, 4 runs (72 to 85 atoms): 416 to 1,011 s each on 16 vCPUs (AMD EPYC, Intel Xeon).", "optB88-vdW single point, with a search for lower electronic states, 4 runs (72 to 85 atoms): 481 to 964 s each on 16 vCPUs (AMD EPYC, Intel Xeon).", "RPBE single point, with a search for lower electronic states, 4 runs (72 to 85 atoms): 510 to 1,351 s each on 16 vCPUs (AMD EPYC, Intel Xeon).", "rev-vdW-DF2 single points on 9 structures in the DFT code, with a search for lower electronic states (85 atoms): 3,753 s on 16 vCPUs (AMD EPYC).", "optB88-vdW single points on 9 structures in the DFT code, with a search for lower electronic states (85 atoms): 4,097 s on 16 vCPUs (AMD EPYC).", "RPBE single points on 9 structures in the DFT code, with a search for lower electronic states (85 atoms): 13,893 s on 16 vCPUs (Intel Xeon).", "rev-vdW-DF2 single points on 3 structures in the DFT code, with a search for lower electronic states (85 atoms): 3,030 s on 16 vCPUs (Intel Xeon).", "optB88-vdW single points on 3 structures in the DFT code, with a search for lower electronic states (85 atoms): 3,954 s on 16 vCPUs (Intel Xeon).", "RPBE single points on 3 structures in the DFT code, with a search for lower electronic states (85 atoms): 1,807 s on 16 vCPUs (AMD EPYC).", "r²SCAN+rVV10 force constants by finite differences in the DFT code, 5 runs (72 to 85 atoms): 388 to 12,128 s each on 16 vCPUs (AMD EPYC, Intel Xeon).", "r²SCAN+rVV10 force constants by finite differences in the DFT code (13 atoms): 432 s on 8 vCPUs (AMD EPYC)."]}